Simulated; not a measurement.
{"formula": "Fe6Pd12N", "space_group": "R-3m", "property": "plasma frequency and Fermi velocity", "method": {"name": "r²SCAN", "program": "The DFT code and BoltzTraP2 26.3.1", "known_error": "In our tests on 28 metals, its plasma frequencies missed the measured ones by 13% in the median and were mostly too high, most of all in the magnets Fe and FeSn, at 1.7 and 2.6 times the measured."}, "notes": ["BoltzTraP2 interpolated the bands from 672 irreducible k-points. The sums over the Fermi surface are at 300 K, without spin–orbit coupling. The plasma frequency is Drude's, unscreened. All electrons are taken to have one mean free path λ, which isn't calculated. Correlations that make electrons heavier are left out.", "These are the figures of the magnetic order that is given, and can change much with that order.", "The remaining notes are on the crystal's structure and ground state.", "r²SCAN can give a metal moments that are too large, or that the real one lacks, and can choose the wrong order."], "structure": {"cell": {"a": 8.175, "c": 13.553}, "sites": [["Fe", "18h", 0.1141, 0.8859, 0.0914], ["Pd", "18h", 0.1119, 0.8881, 0.4178], ["Pd", "18h", 0.1148, 0.8852, 0.7492], ["N", "3a", 0, 0, 0]], "relaxed_in": "r²SCAN", "starting_structure": "a calculated one from the Alexandria database"}, "values": {"plasma_frequency_eV": 3.46, "rms_fermi_velocity_1e5_m_per_s": 3.54, "resistivity_times_mean_free_path_1e-16_ohm_m2": 18.8, "lowest_plasma_frequency_eV": 2.97, "highest_plasma_frequency_eV": 3.68, "resistivity_times_mean_free_path_along_best_axis_1e-16_ohm_m2": 16.5, "resistivity_times_mean_free_path_along_worst_axis_1e-16_ohm_m2": 25.6, "spin_polarisation_of_current_percent": 50}, "ground_state": {"method": "r²SCAN", "program": "dft", "energy_above_hull_meV_per_atom": 47, "magnetic_order": "ferromagnetic"}, "notes_on_the_results": {"notes": ["The plasma frequency is 3.68 eV in the ab plane and 2.97 along c, with a root mean square of 3.46.", "The resistivity times λ is 16.5 × 10⁻¹⁶ Ω m² in the ab plane and 25.6 along c, with a harmonic mean of 18.8.", "The mean plasma frequency is 3.00 eV for the majority spin and 1.73 eV for the minority spin, which add in squares. In these sums the two spins have 0.12 and 0.38 states per eV and atom, with root-mean-square velocities of 6.18 and 2.04 × 10⁵ m/s. With one relaxation time, the current's spin polarisation is 50%, in favour of the majority spin."]}, "run_times": {"this_property": ["r²SCAN single point with band energies, 14 runs (19 atoms, 400 k-points, spin-polarised): from 53 s (bands at 44 k-points) to 2.1 min (bands at 160 k-points) on 16 vCPUs, summing to 20 min.", "BoltzTraP2, band interpolation and Boltzmann transport, 4 runs (19 atoms, 19 bands): from 10 s (44 irreducible k-points) to 15 s (672 irreducible k-points) on 4 vCPUs (Intel Xeon), summing to 50 s.", "Together these used 5.4 vCPU-hours."]}}